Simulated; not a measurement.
{"formula": "Bi2OSe2", "space_group": "P4/nmm", "property": "effective masses", "method": {"name": "r²SCAN+rVV10 without spin–orbit coupling or phonons, as the bare bands' conductivity masses, averaged over each edge's carriers at 300 K", "program": "The DFT code and BoltzTraP2 26.3.1", "known_error": "In our tests on two lead chalcogenides, of whose gaps spin–orbit coupling takes much, masses without it were about four times the measured ones or more."}, "notes": ["A carrier's mass is the harmonic mean over directions.", "The distance to the next band is the least at one k-point, among the states within 0.1 eV of the edge.", "Values are capped at 50 mₑ. A heavier mass is only rough, and the interpolation's noise can make it far too light.", "Coordinates of k are in the reciprocal axes of the conventional cell.", "The remaining notes are on the crystal's structure and ground state.", "The ground state's two gaps alone don't show whether spin–orbit coupling has inverted the bands.", "Without spin–orbit coupling, the gap in r²SCAN+rVV10 of a compound of Pb, Bi or Po can be far wider than the real one, as it is in PbTe and Bi₂Te₃.", "With spin–orbit coupling a gap in r²SCAN+rVV10 is usually too narrow, unless the bands are inverted, so it needn't be nearer the real one than the gap without."], "caution": "Some of these results are doubtful; see the notes after them.", "values": {"electron_mass_mₑ": 0.22, "electron_masses_by_direction_mₑ": {"in the ab plane": 0.14, "along c": "over 50"}, "electron_density_of_states_mass_mₑ": 1.3, "effective_density_of_conduction_states_at_300_K_per_cm3": 3.7e+19, "conduction_bottom_at": "near k = (0.46, 0, 0.05)", "distance_to_the_next_conduction_band_eV": 0.0, "hole_mass_mₑ": 0.21, "hole_masses_by_direction_mₑ": {"in the ab plane": 0.14, "along c": 21}, "hole_density_of_states_mass_mₑ": 1.1, "effective_density_of_valence_states_at_300_K_per_cm3": 3e+19, "valence_top_at": "near k = (0.47, 0, 0.48)", "distance_to_the_next_valence_band_eV": 0.0}, "structure": {"origin_choice": 2, "cell": {"a": 4.04, "c": 14.621}, "sites": [["Bi", "2c", 0.25, 0.25, 0.0835], ["Bi", "2c", 0.25, 0.25, 0.6365], ["O", "2a", 0.75, 0.25, 0], ["Se", "2c", 0.25, 0.25, 0.3999], ["Se", "2c", 0.25, 0.25, 0.8168]], "relaxed_in": "r²SCAN+rVV10", "starting_structure": "a calculated one from the Materials Project"}, "ground_state": {"method": "r²SCAN+rVV10", "program": "dft", "energy_above_hull_meV_per_atom": 32, "magnetic_order": "none"}, "notes_on_the_results": {"notes": ["Spin–orbit coupling, which is left out, takes much of HSE06's gap, so the real masses may be far from these, and even several times lighter.", "The conduction band comes within 0.02 eV of its bottom at a point near k = (0.47, 0, 0.48) too.", "Electrons, whose edge lies at a point near k = (0.46, 0, 0.05): 0.14 mₑ in the ab plane and 77 along c, with a harmonic mean of 0.22. Their band comes within 0.02 eV of that edge at a point near k = (0.47, 0, 0.48), where the gap counts as direct. Their density-of-states mass, with all bands and valleys, is 1.30 mₑ. At the edge's own wavevector, the next band lies 0.33 eV higher. Among the states within 0.1 eV of the edge, that vertical distance falls to zero.", "Spin–orbit coupling may invert these bands, which would make these masses false.", "A check of the slopes at some points suggests that the interpolation makes the electrons about 7% too light."]}, "run_times": {"this_property": ["r²SCAN+rVV10 single point with band energies, 2 runs (10 atoms, 36 k-points): 11 s (bands at 2 k-points) and 19 s (bands at 33 k-points) on 4 vCPUs (AMD EPYC).", "r²SCAN+rVV10 single point with band energies, 5 runs (10 atoms, 36 k-points): from 8 s (bands at 109 k-points) to 38 s (bands at 243 k-points) on 16 vCPUs, summing to 1.7 min.", "BoltzTraP2, band interpolation and Boltzmann transport (10 atoms, 6 bands, 615 irreducible k-points): 16 s on 4 vCPUs (AMD EPYC).", "Together these used 30 vCPU-minutes."]}}